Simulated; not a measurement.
{"formula": "YbNiIn2", "space_group": "Cmcm", "property": "Bader charges", "method": {"name": "r²SCAN, with Bader's analysis of the density", "program": "our DFT code", "known_error": "In our tests on over 100 crystals, our DFT code's and VASP's mean charges of an element differed by 0.01 e in the median, and by about 0.3 e at most, in perchlorates, where our DFT code's match a calculation with all the electrons."}, "notes": ["A Bader charge is not an oxidation state: in a salt it's usually smaller, and in an alloy it also counts how the atoms share the space.", "Our own script averages the atoms' charges, and gives any maximum of the density on a bond between two like atoms of a non-metal or metalloid to those atoms.", "Electrons between the atoms, as in an electride, count as an atom's unless the density has a maximum there.", "The values leave out spin–orbit coupling.", "The remaining notes are on the crystal's structure and ground state.", "r²SCAN binds trivalent Yb too weakly, by about 0.6 eV for each Yb atom beyond its usual error, and divalent YbCl₂ by 0.4, in our tests against measurement. It also puts Yb's filled 4f levels too high, which narrows the gap of a compound of divalent Yb or closes it."], "caution": "The crystal's structure or ground state is in some doubt; see the notes after the results.", "structure": {"cell": {"a": 4.273, "b": 10.281, "c": 7.546}, "sites": [["Yb", "4c", 0, 0.0625, 0.25], ["Ni", "4c", 0, 0.7815, 0.25], ["In", "8f", 0, 0.352, 0.0517]], "relaxed_in": "r²SCAN", "starting_structure": "a measured one from the Crystallography Open Database"}, "values": {"mean_charges_e": {"Yb": 1.34, "Ni": -0.82, "In": -0.26}, "mean_basin_volumes_Å3": {"Yb": 17.3, "Ni": 17.8, "In": 23.9}}, "ground_state": {"method": "r²SCAN", "program": "our DFT code", "energy_above_hull_meV_per_atom": 0, "magnetic_order": "none"}, "notes_on_the_results": {"notes": ["The remaining notes are on the crystal's structure and ground state.", "One structure of this formula that might lie lower, YbNiIn₂ (a second form in space group Cmcm, with 40 atoms in its primitive cell), went uncalculated, so the energy above the hull may be too low.", "Spin–orbit coupling takes the ground state's density of states at the Fermi level from 0.86 to 1.93 per eV per atom. So large a change may come from a sharp peak, and is then unreliable."]}, "run_times": {"this_property": ["Our DFT code, r²SCAN single point with Bader charges (8 atoms, 540 k-points): 40 s on 4 vCPUs (AMD EPYC)."]}}